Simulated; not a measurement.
{"formula": "Rb3Sc2F9", "space_group": "R-3c", "property": "effective masses", "method": {"name": "r²SCAN without spin–orbit coupling or phonons, as the bare bands' conductivity masses, averaged over each edge's carriers at 300 K", "program": "The DFT code and BoltzTraP2 26.3.1"}, "notes": ["A carrier's mass is the harmonic mean over directions.", "The distance to the next band is the least at one k-point, among the states within 0.1 eV of the edge.", "A density-of-states mass gives the effective density of states at 300 K, and can lie under the conductivity mass where a band isn't parabolic.", "Values are capped at 50 mₑ. A heavier mass is only rough, and the interpolation's noise can make it far too light.", "The remaining notes are on the crystal's structure and ground state.", "The gap of a halide in r²SCAN is typically 25 to 35% too narrow, by our tests."], "caution": "Some of these results are doubtful; see the notes after them.", "structure": {"cell": {"a": 10.672, "c": 14.231}, "sites": [["Rb", "18e", 0.338, 0, 0.25], ["Sc", "12c", 0, 0, 0.1434], ["F", "18e", 0.8604, 0, 0.25], ["F", "36f", 0.0049, 0.1676, 0.4133]], "relaxed_in": "r²SCAN", "starting_structure": "a calculated one from the Alexandria database"}, "values": {"electron_mass_mₑ": 5.3, "electron_masses_by_direction_mₑ": {"in the ab plane": "over 50", "along c": 1.8}, "electron_density_of_states_mass_mₑ": 11, "effective_density_of_conduction_states_at_300_K_per_cm3": 9.4e+20, "conduction_bottom_at": "Γ", "distance_to_the_next_conduction_band_eV": 0.04, "hole_mass_mₑ": 10, "hole_masses_by_direction_mₑ": {"in the ab plane": 20, "along c": 5.3}, "hole_density_of_states_mass_mₑ": 9.3, "effective_density_of_valence_states_at_300_K_per_cm3": 7.2e+20, "valence_top_at": "Γ", "distance_to_the_next_valence_band_eV": 0.0}, "ground_state": {"method": "r²SCAN", "program": "dft", "energy_above_hull_meV_per_atom": 35, "magnetic_order": "none"}, "notes_on_the_results": {"notes": ["Electrons, whose edge lies at Γ: 220 mₑ in the ab plane and 1.79 along c, with a harmonic mean of 5.28. Their density-of-states mass, with all bands and valleys, is 11.2 mₑ. At the edge's own wavevector, the next band lies 0.33 eV higher. Among the states within 0.1 eV of the edge, that vertical distance falls to about 0.04 eV."], "on_the_method": {"known_error": "We have no test on bands as narrow as its electrons' and holes', whose masses depend strongly on the functional, and whose real carriers often hop as small polarons."}}, "run_times": {"this_property": ["r²SCAN single point with band energies, 6 runs (28 atoms, 3×3×3 k-mesh): from 4 s (bands at 19 k-points) to 31 s (bands at 320 k-points) on 16 vCPUs (AMD EPYC), summing to 1.8 min.", "BoltzTraP2, band interpolation and Boltzmann transport (28 atoms, 23 bands, 632 irreducible k-points): 15 s on 4 vCPUs (AMD EPYC).", "Together these used 30 vCPU-minutes."]}}